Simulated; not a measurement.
{"formula": "Sc4Ir2Ga", "space_group": "R-3m", "property": "Mössbauer parameters", "of": {"nucleus": "193Ir"}, "method": {"name": "r²SCAN", "program": "dft", "known_error": "These runs use's own PAW data, which differ from the ground state's."}, "notes": ["Spin–orbit coupling is left out, which can move the gradients at and beside Ir. In our tests it moved some heavy elements' by next to nothing, and Bi's in Bi₂Se₃ by over half."], "values": {"sites": {"Ir": {"isomer_shift_mm_per_s": 2.32, "quadrupole_splitting_mm_per_s": 0.49, "Vzz_1e21_V_per_m2": 3.15, "asymmetry": 0, "Vzz_axis": "along c (towards a neighbouring Sc)"}}}, "structure": {"cell": {"a": 4.589, "c": 21.971}, "sites": [["Sc", "6c", 0, 0, 0.1303], ["Sc", "6c", 0, 0, 0.3825], ["Ir", "6c", 0, 0, 0.2534], ["Ga", "3a", 0, 0, 0]], "relaxed_in": "r²SCAN", "starting_structure": "a calculated one from the Alexandria database"}, "ground_state": {"method": "r²SCAN", "program": "dft", "energy_above_hull_meV_per_atom": 21, "magnetic_order": "none"}, "notes_on_the_results": {"notes": ["The parameters are for atoms at rest. Velocities are for the γ ray of 73 keV. The splitting has the sign of eQVzz, for the ground level's tabulated quadrupole moment Q of +751 mb (Stone, IAEA, INDC(NDS)-0833, 2021).", "By Löwdin's projections in the DFT code, Ir's d orbitals hold 8.15 electrons, and dxy + dx²−y² − (dxz + dyz)/2 − dz² is +0.02, with z along the axis of Vzz. These counts move charge from anions to cations, so they compare only between sites with like neighbours, and to about 0.03 electron. A positive imbalance makes Vzz more positive, but uneven p orbitals, which aren't counted, often outweigh it.", "The isomer shift is against Ir metal, from the density at the nucleus by a straight line that is fitted to the measured shifts of 7 sites. So few sites make the known error itself unsure, and five of them are complex ions, which we calculated in salts of our own choice."]}, "run_times": {"this_property": ["r²SCAN single point with electric field gradients (7 atoms, 2,916 k-points): 1.8 min on 4 vCPUs (Intel Xeon).", "r²SCAN single point with electric field gradients on a coarser k-mesh as a check (7 atoms, 1,372 k-points): 24 s on 4 vCPUs (Intel Xeon).", "r²SCAN single point (7 atoms, 864 k-points): 18 s on 4 vCPUs (AMD EPYC).", "Together these used 9.9 vCPU-minutes."]}}